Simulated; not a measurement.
{"formula": "BaRhSbO6", "space_group": "P312", "property": "phonon spectrum", "method": {"name": "harmonic phonons by finite displacements in r²SCAN", "program": "The DFT code for the forces and phonopy 4.13 for the interpolation, with our own scripts for the force constants and sums", "known_error": "In our tests of r²SCAN on magnetic insulators, mostly with a U, the highest optical frequency at Γ, without any longitudinal shift, was typically 1% from the measured one and at worst 35% (17 crystals), and the entropy, which lacks the spins' part, up to 22% too low (4)."}, "notes": ["The force constants are from frozen waves at 4 distinct wavevectors, on a superlattice that is at least 10 Å across.", "The LO–TO splitting is from Born charges and ε∞ found by perturbation theory with PBEsol+U, on the crystal as relaxed in PBEsol+U, with a U of 3.5 eV on Rh, so the longitudinal modes and the highest frequency are less sure than the rest.", "The optical frequencies at Γ are without the shift of the longitudinal modes.", "The sums over the modes are given whether or not the crystal survives to each temperature, and leave out anharmonicity, thermal expansion and the spins' part.", "An instability between the calculated wavevectors could be missed, as could a weak one to a uniform strain.", "The Debye temperature is that of a Debye spectrum with the same mean frequency, and can lie far from the usual one, which rests on the sound waves.", "The dispersion's lines are in the reciprocal axes of the conventional cell, and run from Γ up to the wave that doubles the primitive cell. A point with * is interpolated, which is least sure for the lowest branches, and can make a real mode imaginary. At ζ = 0 the longitudinal modes have their shift for that direction.", "The values leave out spin–orbit coupling.", "The remaining notes are on the crystal's structure and ground state.", "The magnetic orders were compared without spin–orbit coupling, which is strong on Rh, and can change which is lowest.", "r²SCAN can choose the wrong magnetic order, or give one to a crystal that really has none."], "caution": "The crystal's structure or ground state is in some doubt; see the notes after the results.", "structure": {"cell": {"a": 5.269, "c": 5.772}, "sites": [["Ba", "1a", 0, 0, 0], ["Rh", "1d", "1/3", "2/3", 0.5], ["Sb", "1f", "2/3", "1/3", 0.5], ["O", "6l", 0.0051, 0.3908, 0.3065]], "relaxed_in": "r²SCAN", "starting_structure": "a calculated one from the Alexandria database"}, "values": {"has_imaginary_modes": false, "highest_frequency_cm-1": 679, "optical_frequencies_at_gamma_cm-1": [89, 89, 109, 163, 199, 199, 243, 257, 272, 272, 328, 328, 419, 419, 515, 515, 521, 521, 556, 618, 633, 644, 644, 653], "highest_longitudinal_frequency_at_gamma_cm-1": 663, "frequencies_at_zone_boundary_cm-1": {"L": [37, 67, 75, 96, 103, 123, 186, 198, 210, 220, 238, 240, 274, 324, 340, 444, 458, 495, 520, 548, 561, 587, 594, 612, 637, 644, 651], "M": [51, 60, 80, 96, 105, 111, 189, 201, 206, 225, 236, 245, 274, 323, 337, 447, 456, 491, 527, 541, 552, 583, 596, 623, 639, 639, 655], "A": [54, 54, 73, 73, 88, 140, 165, 190, 190, 244, 254, 275, 275, 331, 331, 423, 423, 516, 516, 526, 526, 557, 631, 639, 639, 649, 679]}, "dispersion_cm-1": {"(ζ, 0, 0)": {"ζ = 0": [0, 0, 0, 89, 99, 109, 163, 199, 199, 243, 257, 272, 285, 328, 328, 419, 465, 515, 516, 521, 556, 596, 618, 633, 644, 646, 653], "ζ = 1/4*": [36, 53, 80, 81, 106, 124, 147, 199, 200, 237, 246, 272, 278, 324, 331, 433, 455, 506, 527, 528, 552, 596, 601, 630, 642, 642, 653], "ζ = 1/2": [51, 60, 80, 96, 105, 111, 189, 201, 206, 225, 236, 245, 274, 323, 337, 447, 456, 491, 527, 541, 552, 583, 596, 623, 639, 639, 655]}, "(ζ, ζ, 0)": {"ζ = 0": [0, 0, 0, 89, 99, 109, 163, 199, 199, 243, 257, 272, 285, 328, 328, 419, 465, 515, 516, 521, 556, 596, 618, 633, 644, 646, 653], "ζ = 1/3*": [67, 68, 96, 98, 104, 109, 179, 190, 200, 223, 235, 278, 282, 294, 343, 437, 490, 492, 492, 541, 560, 575, 603, 615, 644, 647, 648], "ζ = 1/2": [51, 60, 80, 96, 105, 111, 189, 201, 206, 225, 236, 245, 274, 323, 337, 447, 456, 491, 527, 541, 552, 583, 596, 623, 639, 639, 655]}, "(0, 0, ζ)": {"ζ = 0": [0, 0, 0, 89, 89, 137, 167, 199, 199, 253, 257, 272, 272, 328, 328, 419, 419, 515, 515, 521, 521, 556, 633, 644, 644, 653, 663], "ζ = 1/4*": [33, 35, 60, 83, 84, 139, 166, 193, 196, 248, 257, 272, 274, 329, 330, 421, 421, 516, 516, 523, 523, 557, 632, 641, 642, 650, 672], "ζ = 1/2": [54, 54, 73, 73, 88, 140, 165, 190, 190, 244, 254, 275, 275, 331, 331, 423, 423, 516, 516, 526, 526, 557, 631, 639, 639, 649, 679]}}, "density_of_states": {"bin_width_cm-1": 40, "percent_of_modes": [1, 10, 9, 4, 7, 9, 7, 4, 6, 0, 2, 5, 5, 10, 5, 8, 9]}, "mean_frequency_cm-1": 351, "mean_frequency_by_element_cm-1": {"Ba": 87, "Rh": 267, "Sb": 215, "O": 432}, "debye_temperature_of_the_mean_frequency_K": 674, "widest_gap_cm-1": 71, "branch_groups": [{"branches": 15, "range_cm-1": [0, 348], "kinetic_energy_percent": {"O": 46, "Ba": 20, "Sb": 18, "Rh": 16}}, {"branches": 12, "range_cm-1": [419, 679], "kinetic_energy_percent": {"O": 92}}], "zero_point_energy_meV_per_atom": 65.4, "vibrational_free_energy_meV_per_atom": {"50 K": 65, "100 K": 63, "200 K": 52, "298 K": 33, "600 K": -59, "1000 K": -236}, "vibrational_entropy_J_per_K_mol_atoms": {"50 K": 2.2, "100 K": 6.4, "200 K": 14.5, "298 K": 21.4, "600 K": 36.3, "1000 K": 48.5}, "isochoric_heat_capacity_J_per_K_mol_atoms": {"50 K": 4.0, "100 K": 8.5, "200 K": 15.1, "298 K": 19.0, "600 K": 23.1, "1000 K": 24.3}, "isochoric_specific_heat_at_298_K_J_per_g_K": 0.374, "mean_on_site_force_constant_N_per_m": {"Ba": 73, "Rh": 609, "Sb": 503, "O": 207}, "rms_displacement_along_one_axis_at_298_K_Å": {"Ba": 0.099, "Rh": 0.073, "Sb": 0.076, "O": 0.099}, "rms_displacement_along_one_axis_at_0_K_Å": {"Ba": 0.04, "Rh": 0.032, "Sb": 0.033, "O": 0.058}, "rms_displacement_by_axis_at_298_K_Å": {"Ba": {"c": 0.082, "perpendicular to c": 0.107}, "Rh": {"c": 0.082, "perpendicular to c": 0.069}, "Sb": {"c": 0.088, "perpendicular to c": 0.069}, "O": {"c": 0.102, "perpendicular to c": 0.097}}}, "ground_state": {"method": "r²SCAN", "program": "dft", "energy_above_hull_meV_per_atom": 50, "magnetic_order": "antiferromagnetic"}, "notes_on_the_results": {"notes": ["The zone's boundary is listed only where a wave doubles the cell. The softest mode there has 42% of its kinetic energy on Ba, 22% on O, 19% on Sb and 16% on Rh, and moves the atoms mostly perpendicular to c.", "The forces are those of its calculated antiferromagnetic order at 0 K.", "The remaining notes are on the crystal's structure and ground state.", "Without a U, the gap in r²SCAN of a compound with moments on an open d shell can be several times too narrow."]}, "run_times": {"this_property": ["r²SCAN single point, 47 runs (spin-polarised): from 20 s (18 atoms, 256 k-points) to 1.8 min (36 atoms, 128 k-points) on 16 vCPUs, summing to 45 min.", "PBEsol+U single point, 6 runs (18 atoms, spin-polarised): from 10 s (48 k-points) to 38 s (192 k-points) on 4 vCPUs (AMD EPYC), summing to 1.9 min.", "PBEsol+U search for the lowest filling of the orbitals, 2 runs (18 atoms, 12 k-points, spin-polarised, light settings): 7 to 8 s each on 4 vCPUs (AMD EPYC).", "PBEsol+U relaxation (18 atoms, 75 k-points, spin-polarised, 5 steps): 12 s on 16 vCPUs (AMD EPYC).", "PBEsol+U single point with band energies, 3 runs (18 atoms, 196 k-points, spin-polarised): from 16 s (bands at 16 k-points) to 17 s (bands at 70 k-points) on 16 vCPUs, summing to 49 s.", "PBEsol+U DFPT permittivity and Born charges with their ground state (18 atoms, 196 k-points, further k-points of its own for the field's response, spin-polarised): 35 s on 16 vCPUs (AMD EPYC).", "phonopy, phonon spectrum and thermal properties from given force constants (9 atoms): 4 s on 4 vCPUs (AMD EPYC).", "phonopy, phonon density of states from given force constants (9 atoms): 3 s on 4 vCPUs (AMD EPYC).", "phonopy, phonon dispersion from given force constants (9 atoms): 2 s on 4 vCPUs (AMD EPYC).", "Together these used 12 vCPU-hours."]}}